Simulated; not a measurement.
{"formula": "CrP4", "space_group": "C2/c", "property": "sound speeds, the Debye temperature, and rough estimates of the thermal conductivity", "method": {"name": "Christoffel's equation for sound, starting from the crystal as relaxed in optB86b-vdW", "program": "VASP 6.6.1", "run_in": "optB86b-vdW", "by_quantity": ["Debye temperature, longitudinal speed of sound, transverse speed of sound: optB86b-vdW, from the elastic constants"], "in_general": "The elastic constants, from strained cells in the ground state's own method, give the speeds and the Debye temperature. Cahill's model gives the conductivity of a glass, and Slack's formula a rough one for the crystal, with no scattering calculated and the anharmonicity guessed from Poisson's ratio. In our test on 51 measured crystals, with r²SCAN's elastic constants, Slack's was typically off by a factor of 2.6, either way. The ground state's own program gives the stresses. Our own scripts fit the elastic constants to them, and apply the published formulas."}, "values": {"longitudinal_sound_speed_of_a_polycrystal_in_km/s": 8.26, "shear_sound_speed_of_a_polycrystal_in_km/s": 5.13, "Debye_mean_of_the_sound_speeds_in_km/s": 5.58, "highest_sound_speed_in_any_direction_in_km/s": 9.51, "lowest_sound_speed_in_any_direction_in_km/s": 4.14, "acoustic_impedance_of_a_polycrystal_in_MRayl": 32.4, "Debye_temperature_from_the_elastic_constants_in_K": 675, "least_lattice_thermal_conductivity_at_300_K_by_Cahill's_model_in_W/(m_K)": 1.3, "lattice_thermal_conductivity_at_300_K_by_Slack's_formula_in_W/(m_K)": null}, "structure": {"cell": {"a": 5.193, "b": 10.726, "c": 5.693, "beta": 110.31}, "sites": [["Cr", "4e", 0, 0.0595, 0.25], ["P", "8f", 0.2269, 0.2824, 0.8086], ["P", "8f", 0.228, 0.4106, 0.3243]], "relaxed_in": "optB86b-vdW", "starting_structure": "a calculated one from the Materials Project"}, "notes_on_the_results": {"notes": ["Sound, from the elastic constants by VASP's optB86b-vdW: in a polycrystal 8.26 km/s lengthwise and 5.13 in shear, from a bulk modulus of 130 GPa, a shear modulus of 103 GPa and a density of 3.93 g/cm³. Its acoustic impedance is 32.4 MRayl.", "The three waves' speeds in km/s are 9.02, 6.30 and 4.62 along a; 8.67, 6.30 and 4.14 along b; 7.52, 5.01 and 4.47 along c. Over all directions they range from 4.14 to 9.51.", "Debye temperature: 675 K, from a mean speed of 5.58 km/s, which is over the single crystal's directions and weights the slowest waves most.", "Cahill's model gives 1.30 W/(m K) at 300 K for the conductivity that its lattice would have as a glass, which is roughly the least that it could have.", "In optB86b-vdW it is a metal, whose electrons carry and scatter heat, so Slack's estimate is left out."]}, "run_times": {"this_calculation": ["The learned potential PET-OMat, finite-difference Hessian to precondition DFT's relaxation, 8 runs (10 atoms): 12 to 14 s each on 4 vCPUs (AMD EPYC), summing to 1.8 min.", "VASP, optB86b-vdW relaxation in a fixed cell for the elastic constants, 8 runs (10 atoms, 1,210 k-points): from 10 min (3 steps) to 45 min (5 steps) on 16 vCPUs, summing to 3.2 h.", "Together these used 51 vCPU-hours."]}}